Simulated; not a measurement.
{"formula": "SnSi2As4", "space_group": "P-42m", "property": "infrared spectrum", "method": {"name": "r²SCAN, from the harmonic vibrations at Γ and the Born charges", "program": "dft", "known_error": "In our tests of r²SCAN on 200 measured infrared and Raman lines of 41 crystals, half of the frequencies were within 1.6% and nine in ten within 7%, soft ones worst, but no intensity was compared with a measurement."}, "notes": ["By symmetry, the optical modes are 2A1 + B1, seen in Raman spectra alone; 3B2 + 5E, seen in both Raman and infrared spectra; and 2A2, seen in neither.", "Only a few kinds of bond are examined in naming a mode's motion, so it may also stretch others.", "The lines are at their harmonic, transverse frequencies. Stability away from Γ wasn't calculated. Intensities are areas, averaged over directions and for a mole of the formula as it's written. A relative one has the largest as 100, and is null where symmetry forbids the line. Brackets give the direction of the field that is absorbed. Only the main shares of the kinetic energy are given.", "The values leave out spin–orbit coupling."], "caution": "Some of these results are doubtful; see the notes after them.", "structure": {"cell": {"a": 5.406, "c": 5.717}, "sites": [["Sn", "1a", 0, 0, 0], ["Si", "2f", 0.5, 0, 0.5], ["As", "4n", 0.2889, 0.2889, 0.2479]], "relaxed_in": "r²SCAN", "starting_structure": "a calculated one from the Alexandria database"}, "values": {"infrared_active_lines": 8, "strongest_line_cm-1": null}, "ground_state": {"method": "r²SCAN", "program": "dft", "energy_above_hull_meV_per_atom": 69, "magnetic_order": "none"}, "notes_on_the_results": {"notes": ["In r²SCAN the gap is only 0.08 eV, under our limit of 0.1 eV, below which the response to a field may not be converged. So the spectrum's numbers are only as calculated, and none but the number of lines counts as a value.", "The Born charges, as means over directions and each element's atoms, are 2.11 for Sn, 1.78 for Si and −1.42 for As. A line's dipole needn't follow from the mean Born charges, since their principal values run from 1.41 to 2.21 for Si and from −1.86 to −0.79 for As.", "The highest longitudinal wave lies at 421 cm⁻¹.", "The remaining notes are on the crystal's structure and ground state.", "In r²SCAN, a gap as narrow as this crystal's is often half the real one, or less."]}, "run_times": {"this_property": ["r²SCAN DFPT Γ-point phonons, permittivity and Born charges with their ground state (7 atoms, 250 k-points, further k-points of its own for the field's response): 92 s on 16 vCPUs (Intel Xeon)."]}}